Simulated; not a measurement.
{"formula": "LaTaON2", "space_group": "Pmc2_1", "property": "effective masses", "method": {"name": "r²SCAN without spin–orbit coupling or phonons, as the bare bands' conductivity masses, averaged over each edge's carriers at 300 K", "program": "The DFT code and BoltzTraP2 26.3.1", "known_error": "In our tests against HSE06 with spin–orbit coupling, r²SCAN's mean masses were 8% off for the electrons of 12 semiconductors and 13% off for the holes of nine, which were mostly too light."}, "notes": ["A carrier's mass is the harmonic mean over directions.", "The distance to the next band is the least at one k-point, among the states within 0.1 eV of the edge.", "Spin–orbit coupling on its heavy atoms can change the masses markedly.", "Coordinates of k are in the reciprocal axes of the conventional cell.", "The remaining notes are on the crystal's structure and ground state.", "The gap in r²SCAN is typically 20 to 30% too narrow, by our tests."], "values": {"electron_mass_mₑ": 0.61, "electron_masses_by_direction_mₑ": {"along a": 0.38, "along b": 0.79, "along c": 0.94}, "electron_density_of_states_mass_mₑ": 0.63, "effective_density_of_conduction_states_at_300_K_per_cm3": 1.3e+19, "conduction_bottom_at": "Γ", "distance_to_the_next_conduction_band_eV": 0.57, "hole_mass_mₑ": 2.1, "hole_masses_by_direction_mₑ": {"along a": 1.3, "along c": 3.0, "along b": 3.2}, "hole_density_of_states_mass_mₑ": 3.5, "effective_density_of_valence_states_at_300_K_per_cm3": 1.6e+20, "valence_top_at": "zone-boundary point k = (0.5, 0, 0)", "distance_to_the_next_valence_band_eV": 0.0}, "structure": {"cell": {"a": 4.083, "b": 5.685, "c": 5.747}, "sites": [["La", "2a", 0, 0.2477, 0], ["Ta", "2b", 0.5, 0.2594, 0.4846], ["O", "2b", 0.5, 0.0583, 0.1437], ["N", "2a", 0, 0.2185, 0.4501], ["N", "2b", 0.5, 0.4587, 0.7545]], "relaxed_in": "r²SCAN", "starting_structure": "a calculated one from the Open Quantum Materials Database"}, "ground_state": {"method": "r²SCAN", "program": "dft", "energy_above_hull_meV_per_atom": 11, "magnetic_order": "none"}, "notes_on_the_results": {"notes": ["The remaining notes are on the crystal's structure and ground state.", "The crystal lies 11 meV per atom above another structure of this formula, one from OQMD in space group P1."]}, "run_times": {"this_property": ["r²SCAN single point with band energies, 2 runs (10 atoms, 72 k-points): 14 s (bands at 72 k-points) and 16 s (bands at 125 k-points) on 4 vCPUs (AMD EPYC).", "r²SCAN single point with band energies, 4 runs (10 atoms, 72 k-points): from 9 s (bands at 250 k-points) to 12 s (bands at 289 k-points) on 16 vCPUs (AMD EPYC), summing to 41 s.", "BoltzTraP2, band interpolation and Boltzmann transport (10 atoms, 3 bands, 696 irreducible k-points): 30 s on 4 vCPUs (AMD EPYC).", "Together these used 15 vCPU-minutes."]}}